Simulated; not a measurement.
{"defect": "a dangling bond on Ge, backed by two Ge and one O", "passivant": "P in place of the Ge", "place": "0.2 Å into the Ge from interface 2, the lower (001) face of Ge under Al₂O₃", "stack": "Al₂O₃ on Ge(001)", "series": ["one dangling bond's passivants (at H114, a dangling bond on Ge, backed by two Ge and one O) in a stack of Al₂O₃ on Ge(001), by the passivant", "P in place of the Ge on the dangling bonds in a stack of Al₂O₃ on Ge(001)"], "model": "The clean cell has 242 atoms and is 11.4 × 11.4 Å in the plane. It repeats 17 Å of Ge and 13 Å of amorphous Al₂O₃, with no vacuum. The cell is a periodic stack of 17 Å of Ge(001), at its own r²SCAN lattice in the plane, and 13 Å of amorphous Al₂O₃, of about 3.1 g/cm³. The channel's two faces have 25 Ge–O and 4 Ge–H bonds, and 2 Ge–Ge between their own atoms. The film has just enough oxygen to close every shell. The learned potentials NEP89 and PET-MAD melted the film and cooled it over about 140 ps, with restraints that kept the faces' chosen bonds, the layers and a small dipole, and kept it from crystallising. It was chosen from several such quenches for a clean gap and a weak field in the channel, in r²SCAN. r²SCAN made and undid 12 defects in it, to let it settle, and relaxed its atoms and its period. A real interface has many local structures, and this is only one model. ", "method": "Plane-wave PAW DFT in our DFT code, with waves that fade out about a cutoff of 510 eV and end at 561, the one k-point (¼, ¼, ¼) and 0.01 eV of Gaussian smearing. The meta-GGA r²SCAN and the screened hybrid HSE06 each relaxed all the atoms, at a fixed lattice. The learned potential PET-MAD, which knows no charge, relaxed 12 starts of the bare defect and 16 with the passivant, and proposed their forms. Rough neutral single points, and then the relaxed states' orbitals, suggested which charges could be stable with the Fermi level between about -1.6 and 2.5 eV on HSE06's scale below. No charge past ±4 was tried, nor past ±2 in a cell that differs from the clean one only by an O atom or an added H. r²SCAN relaxed the likeliest forms, and any that were built by rule, with the charge +1, 0 or −1 when bare and 0, −1 or −2 with the passivant. HSE06 relaxed the lowest of them, and further starts. Each charge's lowest state was then solved again with a free spin and a search for lower electronic states. A charge counts only if it stays at the defect, and its periodic images are removed by this study's own solution of Komsa and Pasquarello's model for layered dielectrics. The single points are only of the charges that HSE06 holds. So small a cell can't show a shallow level. A layer's band edges are calculated apart, in the same functional on a k-mesh, and lined up by the potential at its inner atoms. They are the bulk material's, and lack a thin layer's confinement, though a monolayer's are those of the lone sheet. A crystal's have r²SCAN's shift from spin–orbit coupling, which nothing else has, and a glass's lie in the tails of its bands. No energy has vibrations or temperature.", "known_errors": "Against 10 measured activation energies of H₂'s reaction with dangling bonds and of the H's loss, with zero-point terms, HSE06 was 0.35 eV off on average (16% of their size). That missed our marks, but beat predicting no change between like cases. The others' mean misses were: HISS 0.36 eV (17%), r²SCAN 0.39 eV (18%). At the Si and Ge of a channel, its barriers counted from H₂ in the gas were on average 0.33 eV too low (21%), and its energies to free an H atom 0.48 eV too high (18%). Some of the measured barriers count from H₂ dissolved in the oxide, which could move that first error by 0.1 eV (6%) either way. Those are all in Si, SiGe, SiC or SiO₂, and no other material's, passivant's or step's energy was checked. r²SCAN's anharmonic X–H stretches were on average 2.6% from 12 measured ones, some of them on free surfaces. That failed our check, as it did no better between like cases than predicting no change. Against 10 measured levels of dangling bonds at Si and SiC under SiO₂, HSE06 was 0.58 eV off on average (28% of the gap). That failed our check, as it did no better between like cases than predicting no change. On Si its +1/0 levels were on average 0.31 eV too low (28%), and its 0/−1 levels 0.13 eV too high (12%). On SiC those of a C adatom over a second-layer C, which may not be the measured centre, were 2.01 eV too high (62%). Against 46 measured levels of main-group defects in bulk crystals, placed in the middle of such stacks' channels, HSE06 gave a value for 43, and was 0.13 eV off on average (7% of the gap). That missed our marks, but beat predicting no change between like cases. Against 24 measured levels of transition metals placed likewise, HSE06 was 0.18 eV off on average (13% of the gap). That passed our check. Against 9 measured levels in insulators, which are less surely assigned, HSE06 gave a value for 7, and was 0.54 eV off on average (8% of the insulator's calculated gap), mostly too low. That missed our marks, but beat predicting no change between like cases. Against 36 measured valence offsets at insulators, HSE06 was 0.73 eV off on average (36% of their size), mostly too low. That missed our marks, but beat predicting no change between like cases. HSE06's isotropic hyperfine couplings were a median of 22% from 9 measured ones. That missed our marks, but beat predicting no change between like cases. This stack's HSE06 barrier for holes from Ge into amorphous Al₂O₃, as a mean over its interfaces, is 0.90 eV (28%) under one laboratory's measurement. A 4×4 k-mesh moved r²SCAN's formation energies of seven defects by up to 0.03 eV (about 1%) in a stack on Si that is 12 Å wide, and a Si vacancy's by 0.18 eV (about 5%) in one of 11 Å. The search for forms had one round unless the method says two, and it can miss a lower one, above all in a glass. After one round, a harder search put some charge over 0.1 eV lower in r²SCAN in 18 of 70 random defects, by 0.55 eV on average (19% of those formation energies) and up to 1.3. After two, a third round did so in 8 of 50 others, by 0.47 eV on average (23% of those formation energies) and up to 1.0. A state with fewer than two unpaired electrons had our DFT code's light search for lower electronic states, and its standard one lowered none of 180 such states. In 139 defects, VASP's r²SCAN levels on the same structures differed by 0.02 eV on average (0.8% of the first layer's HSE06 gap). In 73 cases drawn at random, a wider search from another seed found a passivated form over 0.1 eV lower in r²SCAN for 21, by up to 3.44 eV (74% of its binding energy). In 69 cases, VASP's r²SCAN binding energy on the same structures differed by 0.03 eV on average (0.5%).", "notes": ["With the passivant: Other charges were tried only in r²SCAN, which gave none that HSE06 took up. This cell can't show a shallow level."], "conventions": "Edges, levels and orbitals count from each functional's own valence edge of Ge, where that layer comes nearest to the bare defect. A built-in field makes that edge vary with depth, which moves any energy that changes the charge. A binding energy is what it takes to remove the passivant, and a reaction energy is negative where passivation gives energy off. A solid element has its r²SCAN structure, a dense k-mesh, and no spin unless it's Cr, Mn, Fe, Co or Ni. An energy at an edge or at mid-gap has the Fermi level there in Ge, and each defect in its lowest held charge. Atoms keep their numbers in the clean stack, added ones follow those, and z runs across the layers. Each near atom is at its periodic image nearest the defect, so a bond may cross the cell's edge. An IAO charge is an atom's charge in our DFT code's intrinsic atomic orbitals.", "band_edges_eV": {"HSE06": {"Ge": {"valence": 0.0, "conduction": 0.67}, "amorphous Al₂O₃": {"valence": -2.26, "conduction": 3.18}}, "HISS": {"Ge": {"valence": 0.0, "conduction": 0.93}, "amorphous Al₂O₃": {"valence": -2.7, "conduction": 3.81}}, "TASK": {"Ge": {"valence": 0.0, "conduction": 0.73}, "amorphous Al₂O₃": {"valence": -1.77, "conduction": 4.34}}, "r²SCAN": {"Ge": {"valence": 0.0, "conduction": 0.26}, "amorphous Al₂O₃": {"valence": -1.65, "conduction": 2.73}}, "G₀W₀ from HSE06, in the bulk crystal, on HSE06's scale, with no like correction to the defect's levels": {"known_error": "G₀W₀'s edges aren't shown to be better than the hybrids'.", "Ge": {"valence": -0.51, "conduction": 0.27}}}, "reaction_energy_at_mid-gap_eV": {"exchanging atoms with black P and Ge": {"HSE06": -0.38, "HISS": -0.55, "r²SCAN": -0.3}}, "effect on the gap of Ge": {"bare, it has a deep level in the gap; with the passivant, it is neutral across the gap": ["HSE06", "HISS"], "bare, it has the charge −1 across the gap, as a fixed charge or an ionised acceptor; with the passivant, it is neutral across the gap": ["r²SCAN"]}, "lowest_held_charges_as_the_Fermi_level_rises_through_that_gap": {"bare": {"HSE06": ["+1", "−1"], "HISS": ["+1", "−1"], "TASK": ["+1", "−1"], "r²SCAN": ["−1"]}, "passivated": {"HSE06": ["0"], "HISS": ["0"], "r²SCAN": ["0"]}}, "charge_transition_levels_eV": {"bare": {"+1/0, which are never the lowest together in HSE06": {"HSE06": 0.36, "HISS": 0.5, "TASK": 0.18, "r²SCAN": 0.06}, "+1/−1": {"HSE06": 0.25, "HISS": 0.47, "TASK": 0.17, "r²SCAN": 0.0}, "0/−1, which are never the lowest together in HSE06": {"HSE06": 0.15, "HISS": 0.44, "TASK": 0.16, "r²SCAN": -0.06}}, "passivated": "No deep level was found."}, "agreement_of_the_functionals": {"all_give_the_reaction_with_the_elements_one_sign": true, "all_give_one_effect_on_the_gap": false}, "bare_at_mid-gap_in_HSE06": [{"charge": "−1", "net_spin_moment_mu_B": 0, "atoms": [{"atom": "Ge4", "bonds_angstrom": {"O110": 1.851, "Ge10": 2.644, "Ge15": 2.679}, "bond_angles_degrees": [82.4, 105.5, 106.0], "iao_charge": 0.53, "iao_charge_in_the_clean_stack": 0.64}], "largest_move_of_a_host_atom_angstrom": {"within 5 Å": 0.55, "beyond": 0.05}, "localised_orbitals": [{"eV": -0.26, "spin": "both", "filling": 1.0, "share_on_the_near_atoms": 0.52, "largest_shares": {"Ge4": 0.23, "Ge10": 0.1, "Ge15": 0.08, "O110": 0.04}}], "included_correction_for_periodic_images_eV": 0.02}], "passivated_in_HSE06": [{"charge": "0", "net_spin_moment_mu_B": 0, "atoms": [{"atom": "P243", "bonds_angstrom": {"O110": 1.603, "Ge10": 2.445, "Ge15": 2.461}, "bond_angles_degrees": [92.7, 106.3, 108.0], "iao_charge": 0.62}], "new_bonds_angstrom": {"Ge10–P243": 2.44, "Ge15–P243": 2.46, "O110–P243": 1.6}, "largest_move_of_a_host_atom_angstrom": {"within 5 Å": 0.22, "beyond": 0.03}, "included_correction_for_periodic_images_eV": 0.0, "near_atoms_angstrom": {"P243": [0.0, 0.0, 0.0], "O110": [1.22, 1.01, -0.24], "Ge10": [-1.55, 1.04, 1.58], "Ge15": [0.78, -1.64, 1.66], "O173": [-2.64, -1.04, -0.63], "Ge5": [2.44, 2.23, 0.45], "O181": [-0.71, -3.2, -1.02], "Al218": [-2.05, -2.33, -1.66], "O215": [1.96, -1.02, -2.77], "O121": [-1.08, -1.36, -3.12], "Ge7": [2.43, -3.03, 0.54], "O111": [-3.38, 1.74, -1.08], "O109": [3.53, -1.77, -0.21], "Al195": [0.46, -1.02, -3.81], "Al159": [-3.82, 0.06, -1.1], "Ge1": [-2.88, 2.74, 0.25], "Ge18": [-0.37, 2.39, 3.22]}}], "higher_forms_with_the_passivant": {"charge 0": {"r²SCAN": [{"eV_higher": 0.88, "net_spin_moment_mu_B": 0, "new_bonds_angstrom": {"Ge10–P243": 2.39, "Ge15–P243": 2.52, "O110–Al201": 1.84, "O173–P243": 1.75}, "broken_bonds_angstrom": {"O129–Al201": 2.48}}]}}, "charges_tried_and_not_held_with_the_passivant": {"r²SCAN": {"−1": "an electron lay in the stack's own empty states, wholly or in part", "−2": "an electron lay in the stack's own empty states, wholly or in part"}}, "run_times": ["r²SCAN relaxation in our DFT code, 19 runs (241 to 242 atoms): 102 to 578 s each on 16 vCPUs (AMD EPYC, Intel Xeon).", "search of the defect's forms with the learned potential PET-MAD, 2 runs (241 atoms): 185 to 267 s each on 16 vCPUs (AMD EPYC).", "r²SCAN single point with a search for lower states in our DFT code, 5 runs (241 to 242 atoms): 150 to 459 s each on 16 vCPUs (AMD EPYC, Intel Xeon).", "r²SCAN rough single points on the proposed forms in our DFT code, 4 runs (241 atoms): 38 to 330 s each on 16 vCPUs (AMD EPYC, Intel Xeon, Intel Xeon Platinum 8488C).", "HSE06 relaxation in our DFT code, 2 runs (241 to 242 atoms): 231 to 313 s each on 32 vCPUs (AMD EPYC).", "HSE06 single point with a search for lower states in our DFT code, 2 runs (241 to 242 atoms): 51 to 54 s each on one H100.", "HSE06 relaxation in our DFT code, 2 runs (241 atoms): 20 to 24 s each on one H100.", "HSE06 relaxation in our DFT code (241 atoms): 26 s on one H200.", "HSE06 single point with a search for lower states in our DFT code, 2 runs (241 atoms): 44 to 53 s each on one H200.", "HISS single point with a search for lower states in our DFT code (241 atoms): 62 s on one H100.", "HISS single point with a search for lower states in our DFT code, 3 runs (241 to 242 atoms): 58 to 83 s each on one H200.", "TASK single point with a search for lower states in our DFT code, 4 runs (241 to 242 atoms): 160 to 442 s each on 16 vCPUs (AMD EPYC).", "HSE06 single point with a search for lower states in our DFT code (241 atoms): 1,579 s on 32 vCPUs (Intel Xeon).", "HISS single point with a search for lower states in our DFT code (241 atoms): 1,794 s on 32 vCPUs (Intel Xeon)."]}